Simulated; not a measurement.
{"formula": "Li3Ba2USe6", "space_group": "C2/m", "property": "refractive index and optical absorption", "method": {"name": "r²SCAN+rVV10 by independent particles, moved to HSE06's gap, without excitons, local fields, phonons or spin–orbit coupling", "program": "dft", "known_error": "We have no test on magnets, and in our tests on 54 other crystals with direct gaps over 1.2 eV, it missed the refractive index measured below the gap by 3% on average."}, "notes": ["In a magnet one shift for all transitions is crude, and those within an ion's own shell, which colour many such crystals, are missing. With uranium, spin–orbit coupling could lower the edge by anything from almost nothing to about 1.2 eV, and no value from this spectrum is corrected for that. If p, d or f levels of uranium form a band edge, spin–orbit coupling mixes them, which can brighten a weak or forbidden transition, though not one that parity forbids, and can shrink the spread between polarisations. r²SCAN+rVV10 misplaces the f levels of uranium, so the transitions from or to them are unreliable.", "Spin–orbit coupling, which is left out, splits a partly filled f shell, and may change the gap and this spectrum markedly.", "The onsets share the error of HSE06's gap. We have no test on such magnets, and in our tests on four magnetic dioxides of actinides HSE06 missed the measured gap by 0.3 eV on average.", "The remaining notes are on the crystal's structure and ground state.", "A partly filled 5f shell has several states in r²SCAN, and a calculation can end in one that is up to 0.1 eV per atom above the lowest, with another gap and another ranking of the magnetic orders.", "The ground state's moments on uranium are the spins alone, without the orbital moments that spin–orbit coupling brings. The real moments on uranium, and their order, may be quite different, or they may vanish.", "r²SCAN puts the filled 5f levels of uranium too high and the empty ones too low, so the real gap may be much wider than r²SCAN's.", "With spin–orbit coupling a gap in r²SCAN+rVV10 is usually too narrow, so it needn't be nearer the real one than the gap without.", "r²SCAN+rVV10 can choose the wrong magnetic order, or give one to a crystal that really has none."], "caution": "The crystal's structure or ground state is in some doubt; see the notes after the results.", "values": {"refractive_index_at_long_wavelengths": 2.37, "electronic_permittivity": 5.62, "refractive_index_at_589_nm": 2.64, "refractive_index_at_589_nm_by_polarisation": {"along b": 2.62, "nearly perpendicular to the bc plane": 2.62, "at 10° from c": 2.67}, "birefringence_at_long_wavelengths": 0.031, "birefringence_at_589_nm": 0.046, "abbe_number": null, "onset_of_direct_absorption_at_1_per_μm_eV": 2.4, "onset_above_band_gap_eV": 0.23, "onset_of_direct_absorption_at_10_per_μm_eV": 2.64, "direct_absorption_at_589_nm_per_μm": 0, "efficiency_of_an_ideal_solar_cell_0.5_μm_thick_by_direct_absorption_percent": 15.0}, "structure": {"cell": {"a": 7.499, "b": 14.06, "c": 6.688, "beta": 110.21}, "sites": [["Li", "2a", 0, 0, 0], ["Li", "4g", 0, 0.3886, 0], ["Ba", "4h", 0, 0.1759, 0.5], ["U", "2d", 0, 0.5, 0.5], ["Se", "4i", 0.2614, 0, 0.7334], ["Se", "8j", 0.2207, 0.3611, 0.7687]], "relaxed_in": "r²SCAN+rVV10", "starting_structure": "a calculated one from the Alexandria database"}, "ground_state": {"method": "r²SCAN+rVV10", "program": "dft", "energy_above_hull_meV_per_atom": 57, "magnetic_order": "antiferromagnetic"}, "notes_on_the_results": {"notes": ["Every transition is moved up by 0.73 eV, which makes the least direct gap 2.18 eV, as in HSE06. That is also its band gap, to within 0.02 eV.", "The transition across r²SCAN+rVV10's least direct gap is forbidden or nearly so: its Kane energy 2|p|²/m is under 0.01 eV. The first transition at that point whose mean Kane energy is 1 eV or more lies 2.57 eV higher.", "Some polarisation reaches 1 per μm at 2.26 eV, and at 2.45 eV all of them do, a spread of 0.19 eV. The first polarisation lies at 17° from c and the last nearly perpendicular to the bc plane, 69° apart.", "Up to 9 eV, the mean ε₂, smoothed by 0.1 eV, has peaks of 3.6 at 3.0 eV, 6.5 at 5.2 eV and 6.7 at 8.1 eV.", "The mean index rises by 0.3923 from 656 to 486 nm, for an Abbe number of 4.2, which doesn't count, since the crystal absorbs at or near those wavelengths.", "Sunlight (AM1.5G) offers 11.1 mA/cm² above the band gap of 2.17 eV, of which a film 500 nm thick on a mirror, with no reflection at its front, absorbs 8.7. With only the radiative loss of a perfect absorber with that gap, a film's efficiency would be 15.0%.", "The remaining notes are on the crystal's structure and ground state.", "The ground state's band edges weren't searched for again with spin–orbit coupling, so its gap with that may be too wide."]}, "run_times": {"this_property": ["HSE06 single point with band energies, 2 runs (24 atoms, 12 k-points, bands at 4 k-points, spin-polarised): 8.8 to 9.2 min each on 32 vCPUs (Intel Xeon).", "PBEsol+U single point, 2 runs (24 atoms, 5 k-points, spin-polarised): 32 to 64 s each on 4 vCPUs (Intel Xeon).", "PBEsol+U search for the lowest filling of the orbitals (24 atoms, 5 k-points, spin-polarised, light settings): 57 s on 4 vCPUs (Intel Xeon).", "r²SCAN+rVV10 single point with independent-particle optics, 2 runs (24 atoms, 60 k-points, spin-polarised): 1.8 min (1 k-point for the optics, 81 empty bands) and 76 min (162 empty bands, k·p interpolation between the k-points) on 16 vCPUs (Intel Xeon).", "Together these used 31 vCPU-hours."]}}